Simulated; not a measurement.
{"formula": "MgZnGa2", "space_group": "P4/mmm", "property": "Bader charges", "method": {"name": "r²SCAN, with Bader's analysis of the density", "program": "our DFT code", "known_error": "In our tests on over 100 crystals, our DFT code's and VASP's mean charges of an element differed by 0.01 e in the median, and by about 0.3 e at most, in perchlorates, where our DFT code's match a calculation with all the electrons."}, "notes": ["A Bader charge is not an oxidation state: in a salt it's usually smaller, and in an alloy it also counts how the atoms share the space.", "Our own script averages the atoms' charges, and gives any maximum of the density on a bond between two like atoms of a non-metal or metalloid to those atoms.", "Electrons between the atoms, as in an electride, count as an atom's unless the density has a maximum there."], "structure": {"cell": {"a": 4.071, "c": 4.078}, "sites": [["Mg", "1a", 0, 0, 0], ["Zn", "1c", 0.5, 0.5, 0], ["Ga", "2e", 0, 0.5, 0.5]], "relaxed_in": "r²SCAN", "starting_structure": "a calculated one from the Alexandria database"}, "values": {"mean_charges_e": {"Mg": 1.59, "Zn": -0.37, "Ga": -0.61}, "mean_basin_volumes_Å3": {"Mg": 6.0, "Zn": 18.6, "Ga": 21.5}}, "ground_state": {"method": "r²SCAN", "program": "our DFT code", "energy_above_hull_meV_per_atom": 81, "magnetic_order": "none"}, "notes_on_the_results": {"notes": ["The remaining notes are on the crystal's structure and ground state.", "Another structure of this formula, one from Alexandria in space group Pnma, lies 45 meV per atom below the crystal."]}, "run_times": {"this_property": ["Our DFT code, r²SCAN single point with Bader charges (4 atoms, 3,168 k-points): 22 s on 4 vCPUs (Intel Xeon)."]}}